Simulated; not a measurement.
{"step": "SiH3N(CH3)2* → SiH2N(CH3)2* + H*", "covered_by": "dmap*, 3 in the cell, or 1.9 a nm²", "abbreviations": {"dmap": "1-dimethylamino-2-propoxide, C5H12NO"}, "face": "NiSi(111)", "about": "Part of a network of reactions for the thermal atomic layer deposition of NiSi on itself. The slab was cut from the crystal at rev-vdW-DF2's lattice (a = 5.156, b = 3.364, c = 5.600 Å), and is 8.2 Å thick, with its lowest 57% of atoms held and Ni and Si outermost. In rev-vdW-DF2 it had the lowest surface energy, by only 1 to 3%, of 39 endings of 9 low-index faces that aren't polar, each in its smallest cell, at chemical potentials midway between those of the film's equilibria with its two neighbouring solids. In rev-vdW-DF2's tests of this slab with Cl, CO and an adatom, a finer k-mesh than the energies' moved an energy of adsorption by up to 0.01 eV (0.8%), a wider cell (where the site was the same) by 0.009 eV (0.7%), and more held layers by 0.03 eV (2.3%), where the percentages are of those energies' mean size.", "method": "Plane-wave PAW DFT in our DFT code. rev-vdW-DF2 made the structures and vibrations, from starts that learned potentials proposed, and r²SCAN+rVV10, optB88-vdW and RPBE are single points on those structures. optB88-vdW is close kin to rev-vdW-DF2, so their agreement shows little. RPBE has no dispersion, so it binds large fragments too weakly, to the slab and to each other. A star marks what is adsorbed. Energies are electronic, with no zero-point energy unless they say so. PET-MAD ran with D3 dispersion. The slab is Ni56Si64, with its lowest 68 atoms held, in a cell of 1.54 nm² by 27.5 Å, with a dipole correction. Its k-mesh is 2×2 shifted for structures and 3×3 shifted for energies, which are extrapolated from a Gaussian smearing of 0.2 eV. Each energy had a search for lower electronic states. rev-vdW-DF2's also tested for a magnet, and the other methods have spin only where it found one. In a bond or a structure the slab's atoms are marked (s) and the layer's (l), and z is from the slab's highest atom under the layer alone. Atoms count as bonded within 1.22 times the sum of their covalent radii plus 0.1 Å, and hollows of different stacking aren't told apart. Wavenumbers are with the slab held still, so by the reduced mass the stretch of a bond to one of its atoms is too low, by up to about half where that atom is much the lighter. The layer is held still too, so the stretch of a heavy atom's bond to one of its light atoms can be several times too low. The layer's copies are spectators, and whatever the equation names is added to them. Every structure has that same count, which stay whole on the slab but are arranged anew, and its energy is taken against the layer alone, as its own search arranged it, which needn't be the lowest way. What is added can squeeze the spectators into the rest of a small cell, which can cost more than on a wide face at this coverage. Only a metal atom that is added, bare or in a complex, may bond to spectators, and not if one of its ligands is their like. Any other bond to one counts as another species, and so as another step. Whether such a layer would form, or last at a process's temperature, isn't tested here. Each reactant and product is at its lowest found, in a cell of its own with the whole layer. But SiH3N(CH3)2* was sought by landing the free molecule, so a lower form may lie behind a barrier. A path may pass through such a form, and the values still count from the given one.", "the_layer_alone_in_rev-vdW-DF2": {"copies_by_their_bonds": {"N to 1 Si; O to 1 Si": 3}}, "search": "The learned potential PET-MAD began 18 scans and 40 guesses with the bonds half made, tried tops in 64 further arrangements of the spectators, and refined the lowest. DFT tried 3 of its lowest paths, and a lower one may exist. Moves between sites, of the spectators too, are taken to be faster than the step.", "known_errors": ["Against 15 barriers of small molecules on Ru, Rh, Ir and NiAl, derived from measurements (three are those of functionals that match molecular beams, one of them RPBE), the mean absolute error was 0.41 eV (46% of the mean size) in rev-vdW-DF2, 0.50 (55%) in r²SCAN+rVV10, 0.35 (39%) in optB88-vdW and 0.16 (18%) in RPBE. On average rev-vdW-DF2 put the 7 from the gas 0.56 eV (77%) too low, the 5 splittings on the surface 0.29 eV (31%) too low and the 3 recombinations 0.28 eV (22%) too high. In rev-vdW-DF2, 29 differences between them of over 0.2 eV (0.87 on average) were 58% off, and 86% had the right sign. So rev-vdW-DF2 missed our pass mark (0.2 eV and 25%, with differences under 50% off and 85% right in sign). RPBE met it. Trends between faces are barely tested. No measured case had a halogen, a precursor or a large ligand, or was on Mo or a silicide.", "That check is of clean faces. Among spectators only two values were checked, water's binding among O on Ru and CO's barrier to burning among O on Rh (with 0.44 of a layer, against the measured 0.5), and the mean absolute error was 0.18 eV (20% of the mean size) in rev-vdW-DF2, 0.33 (37%) in r²SCAN+rVV10, 0.18 (21%) in optB88-vdW and 0.27 (30%) in RPBE. These are too few for a pass.", "A lower arrangement may exist. A fragment that is no step's reactant has seldom had such a start.", "Of 161 random states and tops on covered faces, a search twice as long from another seed found one lower by over 0.1 eV for 29 (18%), by 1.12 eV at most, and only a higher one for 25. It found one for 1 of the 2 that had none.", "In 14 random cases with no spin in the narrower cells, VASP's r²SCAN+rVV10 gave the saddles' heights over their two ends within 0.008 eV of this program's on average (1.0% of their mean size), and 0.04 eV at worst."], "outcome": "The top is a saddle that was converged on DFT's forces, with a negative curvature along its mode. DFT relaxations from its two sides gave the structures before and after it. Those could stop at 0.05 eV/Å, so either may be a shelf and no true minimum.", "top_above_the_reactants_eV": {"covered": {"rev-vdW-DF2": 0.11, "r²SCAN+rVV10": 0.03, "optB88-vdW": 0.21, "RPBE": 0.33, "range": "0.30 eV, 176% of their mean size (0.18 eV without RPBE)"}, "clean": {"rev-vdW-DF2": 0.08, "r²SCAN+rVV10": 0.06, "optB88-vdW": 0.13, "RPBE": 0.12}}, "top_above_the_free_molecule_eV": {"covered": {"rev-vdW-DF2": -0.89, "r²SCAN+rVV10": -1.11, "optB88-vdW": -0.9, "RPBE": 0.18, "range": "1.29 eV, 168% of their mean size (0.22 eV without RPBE)", "signs": "differ, but only by RPBE's"}, "clean": {"rev-vdW-DF2": -1.13, "r²SCAN+rVV10": -1.33, "optB88-vdW": -1.11, "RPBE": 0.03}}, "rise_of_the_top_from_the_clean_face_eV": {"rev-vdW-DF2": 0.24, "r²SCAN+rVV10": 0.22, "optB88-vdW": 0.21, "RPBE": 0.15, "range": "0.09 eV, 44% of their mean size (0.03 eV without RPBE)", "signs": "agree"}, "rates": {"about": "By transition-state theory, at kT/h over the highest in free energy of the top and the two sides, with no tunnelling, diffusion or count of equivalent paths. Where two fragments meet, a constant is per site, and is to be multiplied by both coverages. The adsorbate's atoms vibrate harmonically on a rigid slab, with imaginary modes and those under 50 cm⁻¹ raised to that, which understates the entropy of what is loosely bound. They leave out the layer's own vibrations and the entropy of its arrangements. The products apart have no energy here, so no rise to them is counted.", "°C": [200, 300, 400], "forward": {"rev-vdW-DF2_zero_point_change_to_the_top_eV": -0.05, "rev-vdW-DF2_prefactor_over_the_top_at_300_°C_per_s": "5.7e+12", "log10_rate_constant_per_s": {"rev-vdW-DF2": [12.0, 12.2, 12.3], "r²SCAN+rVV10": [12.9, 12.9, 12.9], "optB88-vdW": [11.0, 11.3, 11.6], "RPBE": [9.7, 10.2, 10.6], "range": [3.2, 2.7, 2.3], "range_without_RPBE": [1.9, 1.6, 1.3]}}, "from_the_gas": {"about": "Of an ideal gas that is trapped at every collision, and then either leaves or takes this step, on 15 sites a nm². It assumes a free way to where the path begins, which may be a ready hole in the layer, so the real chance may be orders of magnitude lower.", "collisions_per_site_and_s_at_10_Pa": [9300.0, 8500.0, 7800.0], "log10_chance_per_collision_if_the_way_in_is_free": {"rev-vdW-DF2": [0.0, 0.0, -0.1], "r²SCAN+rVV10": [0.0, 0.0, 0.0], "optB88-vdW": [0.0, 0.0, -0.1], "RPBE": [-8.5, -8.0, -7.6], "range": [8.5, 8.0, 7.6], "range_without_RPBE": [0.0, 0.0, 0.1]}}}, "in_rev-vdW-DF2": {"apart": {"SiH3N(CH3)2*": "N to 1 Si; Si to 1 Ni and 1 Si; H to 1 Ni", "H*": "H to 1 Si"}, "along_the_path": {"before": {"eV_against_the_top_on_the_structures_mesh": -0.01, "parting_Si10–H11_Å": 1.71, "bonded": "N to 1 Si; Si to 1 Ni and 1 Si; H to 1 Ni"}, "top": {"eV_against_the_top_on_the_structures_mesh": 0.0, "parting_Si10–H11_Å": 1.85, "bonded": "N to 1 Si; Si to 1 Ni and 1 Si; H to 1 Ni"}, "after": {"eV_against_the_top_on_the_structures_mesh": -0.22, "parting_Si10–H11_Å": 2.62, "bonded": "N to 1 Si; Si to 1 Ni and 1 Si; H to 1 Ni and 1 Si"}}, "at_the_top": {"bonds_to_the_slab_Å": {"N5–Si(s)": [1.97], "Si10–Ni(s)": [2.25], "Si10–Si(s)": [2.68], "H11–Ni(s)": [1.53]}, "own_bonds_Å": {"C1–N5": 1.48, "N5–C6": 1.48, "N5–Si10": 1.88, "Si10–H11": 1.85, "Si10–H12": 1.5, "Si10–H13": 1.5}, "bader_charge_e": -0.25, "bader_charges_e": {"C1": 0.27, "N5": -1.51, "C6": 0.28, "Si10": 2.15}, "work_function_eV": {"the_layer_alone": 2.56, "with_it": 2.8}, "wavenumbers_cm-1": "205i 90 130 136 210 222 259 271 296 311 354 456 500 536 560 725 847 892 924 1013 1085 1108 1153 1208 1382 1407 1413 1415 1432 1443 1712 2100 2129 2908 2912 2978 2990 3027 3032", "to_the_nearest_spectators_Å": ["H4–H(l) 2.03", "H7–H(l) 2.45", "Si10–O(l) 3.10"], "structure_Å": "C1 0.00 0.00 2.36; H2 -0.01 0.04 3.46; H3 -1.01 -0.23 2.00; H4 0.32 0.97 1.95; N5 0.96 -1.04 1.91; C6 2.27 -0.81 2.57; H7 2.62 0.21 2.34; H8 2.15 -0.92 3.66; H9 3.01 -1.52 2.20; Si10 0.29 -2.79 2.08; H11 -0.25 -4.29 1.14; H12 1.49 -3.43 2.71; H13 -0.72 -2.68 3.18; Si(s) 1.04 -1.32 -0.04; Ni(s) -0.19 -3.34 -0.06; H(l) -0.30 2.83 2.51; H(l) 3.07 2.48 3.14; O(l) -2.56 -1.80 1.35"}}, "notes": ["SiH3N(CH3)2* is bound differently on the clean face (N to 1 Si), so the two faces' values are of unlike states.", "Some of the clean face's values are from a cell of another width.", "On the clean face, the saddle's mode hardly changes the reacting Si–H distance, so it's mainly another motion, such as a turn, a slide or an approach to the slab.", "The two faces' tops are bound in unlike ways, so their difference includes a change of path."], "doubts": ["The barrier to getting through the layer from the gas has no estimate here, and may be what limits this step.", "Some of these results are doubtful; see the notes after them."], "notes_on_the_results": {"doubts": ["In rev-vdW-DF2 1 of 5 starts of SiH3N(CH3)2* didn't stay as they were. The lowest of those became SiH2N(CH3)2* + H*, 0.04 eV above the given state, which may be short-lived.", "In rev-vdW-DF2 1 of 5 starts of SiH3N(CH3)2* on the clean face didn't stay as they were. The lowest of those became SiH2N(CH3)2* + H*, 0.48 eV below the given state, which may be short-lived.", "On PET-MAD 13 of 112 starts of SiH3N(CH3)2* on the clean face broke up, so it may split as it lands. Its state is only the lowest that stayed whole."]}, "run_times": ["a search for a fragment's layers with the learned potential PET-MAD (272 atoms): 9,160 s on 16 vCPUs (AMD EPYC).", "anneals by molecular dynamics, and relaxations with a learned potential, and not DFT (177 atoms): 153 s on one shared H100.", "relaxations with a learned potential, and not DFT (177 atoms): 2 s on one shared H100.", "rev-vdW-DF2 relaxation of a slab in our DFT code, 4 runs (177 atoms): 172 to 348 s each on 16 vCPUs (AMD EPYC).", "rev-vdW-DF2 single point on a slab in our DFT code, with a search for lower electronic states, 4 runs (177 to 190 atoms): 72 to 1,631 s each on 16 vCPUs (AMD EPYC, Intel Xeon).", "a search for a fragment's poses with the learned potential PET-MAD (133 atoms): 1,913 s on 16 vCPUs (Intel Xeon).", "a search for a step's saddles with the learned potential PET-MAD, 2 runs (133 to 190 atoms): 2,558 to 2,851 s each on 16 vCPUs (AMD EPYC).", "a search for a fragment's poses among spectators with the learned potential PET-MAD (190 atoms): 2,003 s on 16 vCPUs (Intel Xeon).", "rev-vdW-DF2 search for a saddle and its ends in our DFT code, with the learned potential PET-MAD choosing the steps (190 atoms): 2,680 s on 16 vCPUs (Intel Xeon).", "r²SCAN+rVV10 single point on a slab in our DFT code, with a search for lower electronic states, 2 runs (177 to 190 atoms): 411 to 1,168 s each on 16 vCPUs (AMD EPYC, Intel Xeon).", "optB88-vdW single point on a slab in our DFT code, with a search for lower electronic states, 2 runs (177 to 190 atoms): 128 to 132 s each on 16 vCPUs (AMD EPYC, Intel Xeon).", "RPBE single point on a slab in our DFT code, with a search for lower electronic states, 2 runs (177 to 190 atoms): 108 to 122 s each on 16 vCPUs (Intel Xeon).", "rev-vdW-DF2 force constants of an adsorbate by finite differences in our DFT code, 3 runs (190 atoms): 584 to 1,518 s each on 16 vCPUs (AMD EPYC, Intel Xeon)."]}